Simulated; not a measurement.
{"formula": "LaIr2Sn2", "space_group": "P4/nmm", "property": "Mössbauer parameters", "of": {"nucleus": "119Sn"}, "method": {"name": "r²SCAN", "program": "dft", "known_error": "In our tests its isomer shifts missed 27 measured ones by 0.12 mm/s on average, and its splittings were typically a quarter off, and too large for tin(II)."}, "notes": ["The parameters are for atoms at rest. Velocities are for the γ ray of 23.87 keV. The splitting has the sign of eQVzz, for the excited level's tabulated quadrupole moment Q of −132 mb (Stone, IAEA, INDC(NDS)-0833, 2021). A site's number counts its element's sites in the structure's order.", "The isomer shift is against CaSnO₃ or SnO₂, from the density at the nucleus by a straight line that is fitted to the measured shifts of 27 sites. How well it ranks similar crystals hasn't been tested.", "Spin–orbit coupling is left out, which can move the gradients at and beside Ir and Sn. In our tests it moved some heavy elements' by next to nothing, and Bi's in Bi₂Se₃ by over half."], "structure": {"origin_choice": 2, "cell": {"a": 4.484, "c": 10.897}, "sites": [["La", "2c", 0.25, 0.25, 0.2493], ["Ir", "2a", 0.75, 0.25, 0], ["Ir", "2c", 0.25, 0.25, 0.6327], ["Sn", "2b", 0.75, 0.25, 0.5], ["Sn", "2c", 0.25, 0.25, 0.8707]], "relaxed_in": "r²SCAN", "starting_structure": "a calculated one, made by putting other elements into a structure from the Materials Project or the Crystallography Open Database and relaxing it with the learned potential PET-OMat"}, "values": {"sites": {"Sn1": {"isomer_shift_mm_per_s": 1.55, "quadrupole_splitting_mm_per_s": 0.62, "Vzz_1e21_V_per_m2": -7.42, "asymmetry": 0, "Vzz_axis": "along c"}, "Sn2": {"isomer_shift_mm_per_s": 1.5, "quadrupole_splitting_mm_per_s": 0.65, "Vzz_1e21_V_per_m2": -7.88, "asymmetry": 0, "Vzz_axis": "along c (towards a neighbouring Ir)"}}, "mean_isomer_shift_mm_per_s": 1.52}, "ground_state": {"method": "r²SCAN", "program": "dft", "energy_above_hull_meV_per_atom": 0, "magnetic_order": "none"}, "notes_on_the_results": {"notes": ["By Löwdin's projections, Sn1's valence shell holds 1.33 s and 2.73 p electrons, of which the p orbital along the axis of Vzz holds 0.99 electrons, and the two across it 0.87 each on average; Sn2's valence shell holds 1.35 s and 2.85 p electrons, of which the p orbital along the axis of Vzz holds 0.98 electrons, and the two across it 0.94 each on average. These counts move charge from anions to cations, so they compare only between sites with like neighbours, and to about 0.03 electron. In our tests an imbalance of under 0.2 electron followed the gradient poorly. In a few test crystals an s electron was worth about +3.6 mm/s of shift, and a p electron −0.4."]}, "run_times": {"this_property": ["r²SCAN single point with electric field gradients (10 atoms, 1,800 k-points): 19 s on 16 vCPUs (AMD EPYC).", "r²SCAN single point with electric field gradients (10 atoms, 784 k-points): 32 s on 4 vCPUs (AMD EPYC).", "r²SCAN single point (10 atoms, 384 k-points): 27 s on 4 vCPUs (AMD EPYC).", "Together these used 9.0 vCPU-minutes."]}}